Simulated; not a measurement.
{"formula": "ScZr2TiBi2", "space_group": "I4mm", "property": "magnetic moments under pressure", "method": {"name": "r²SCAN, from cells of slightly less and more volume with the shape and atoms relaxed, at 0 K", "program": "dft", "known_error": "In our tests of r²SCAN on three strongly magnetic metals, the net moment's fall with pressure was within 12% of the measured one in two of them, but three times too small in YFe₂, and in 29 crystals whose d ln m/d ln V was 1 or more, another meta-GGA found no magnetic order in half, and typically differed by a factor of two in the rest."}, "notes": ["The values leave out spin–orbit coupling.", "The remaining notes are on the crystal's structure and ground state.", "r²SCAN can give a metal moments that are too large, or that the real one lacks, and can choose the wrong order."], "values": {"log_moment_slope_with_log_volume": 2.11, "hydrostatic_bulk_modulus_GPa": 70.1}, "structure": {"cell": {"a": 4.269, "c": 15.657}, "sites": [["Sc", "2a", 0, 0, 0], ["Zr", "4b", 0, 0.5, 0.172], ["Ti", "2a", 0, 0, 0.3266], ["Bi", "2a", 0, 0, 0.5225], ["Bi", "2a", 0, 0, 0.8144]], "relaxed_in": "r²SCAN", "starting_structure": "a calculated one from the Open Quantum Materials Database"}, "ground_state": {"method": "r²SCAN", "program": "dft", "energy_above_hull_meV_per_atom": 85, "magnetic_order": "antiferromagnetic"}, "notes_on_the_results": {"notes": ["With 2% less and more volume (steps of 0.02 in ln V), and the shape and atoms relaxed, in the same magnetic order, the pressure changes by +1.46 and −1.34 GPa, which is a bulk modulus of 70.1 GPa. Each 1% of volume changes a by 0.43% and c by 0.14%.", "The integral of the spin density's size, which is 0.37 μB per atom, changes by −4.57% when squeezed and by +3.85% when stretched, so d ln m/d ln V is 2.11."]}, "run_times": {"this_property": ["r²SCAN relaxation in a fixed cell, 8 runs (12 atoms, 320 k-points, spin-polarised): from 91 s (3 steps) to 4.7 min (4 steps) on 16 vCPUs (Intel Xeon), summing to 22 min."]}}